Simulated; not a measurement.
{"title": "Cl₂ breaking its Cl–Cl bond, on bare Al(111)", "sort": "an etchant's dissociation", "process": "chemical etching, by neutral molecules or atoms in a vacuum, with no ions, light or solvent", "equation": "the surface + Cl₂(g) → 2 Cl (each on 1 Al)", "notation": "A star marks an atom that is bound to the rest of the solid, a dot a dangling bond, and (g) one molecule or atom in the gas.", "surface": "bare Al(111).", "molecules": ["Cl₂, chlorine"], "series": [{"series": "A molecule breaks one of its bonds on a bare surface (the surface: bare Al(111))", "what_changes": "the etchant", "here": "Cl₂"}, {"series": "A molecule breaks one of its bonds on a bare surface (the etchant: Cl₂)", "what_changes": "the surface and its site", "here": "bare Al(111)"}], "method": {"slab": "The slab was cut from the bulk crystal, with 4 atomic layers. The lowest 2 are held at the bulk's places. For this record DFT relaxed all but the 32 held atoms of the slab's 64 (Al₆₄), in a periodic cell of 11.28 by 11.28 Å at 120° (1.10 nm²) that is 25 Å high.", "dft": "Plane-wave PAW DFT, with a cutoff of 510 eV (around which the plane waves fade out), a 3×3 mesh of k-points centred on Γ, Gaussian smearing of 0.2 eV and a dipole correction. Each gas is one molecule in a box, at the same cutoff. Structures were converged on r²SCAN+rVV10's own forces, to 0.03 eV/Å unless a doubt says otherwise, by our optimiser, in which a learned potential only chooses the next point. Each energy is then a single point with a search for lower electronic states, magnetic ones included. The values in rev-vdW-DF2 and RPBE are such single points on r²SCAN+rVV10's structures, and not those methods' own minima or saddles. RPBE has no dispersion term, so can put a state that dispersion binds, as it does a large adsorbed molecule, far too high.", "search": "Paths were searched with the potential PET-MAD (PET-MAD-S 1.6, learned from r²SCAN without spin), with D3(BJ) added. From 2 choices of reacting atoms it relaxed 80 poses with the bonds half made, tried to climb from 16 of them to saddles, and drove the bonds from 10 other starts, and found 10 paths, repeats included. The choices were of these sorts: with only Cl drawn to Al; with Cl drawn to Al and Cl to Al. One of the lowest paths was then tried in DFT. A lower path, or another reaction altogether, may exist. Any barrier between the gas and the path's start wasn't searched for in DFT. Beside those counts, a second search from 40 new starts, with another learned potential, offered DFT no further path. The lowest product was sought from poses of the whole gas, and then by 406 relaxations in another learned potential, with the fragments set down at random sites or as in like cases' products. DFT relaxed 4 of the forms that those searches gave. The times that are listed leave out those searches' runs on the potentials.", "zero_point_terms": "They are harmonic, from the vibrations of 3 atoms at and around the reacting bonds, with all the others held."}, "known_errors": ["This sort of step hasn't been checked against measurements. Where 17 saddles from the same search were set against experiments, mostly for small molecules on silicon and metals, r²SCAN+rVV10's energy from the gas was off by 0.38 eV on average (70% of their mean size), and too low in 16. In a related check of 14 measured bonds of H, O, Cl and I atoms to metals, r²SCAN+rVV10 overbound by a mean 12% (28% in the four with a halogen), where RPBE erred by 5%.", "In a random 44 steps with a whole barrier, a harder search from another seed moved that by a mean 0.04 eV (3%), and lowered no highest saddle by over 0.05 eV, but in two it found only a barrier 0.3 or 0.5 eV (5 or 48%) higher. Of eight with a partial or stray path, it lowered one by 1.05 eV (75% of those barriers' mean). Of 11 with no barrier, it gave a saddle in one. ", "Energies are electronic ones, extrapolated to no smearing, with no zero-point, thermal or entropy terms and no spin–orbit coupling. They hold for this slab and coverage, and the slab's size wasn't varied for this case."], "reacting_bonds": {"mechanism_searched": "One Cl–Cl bond parts. The halves were drawn towards open atoms of the surface, but are free to end anywhere, or to part further.", "site_and_mechanism": "with only Cl drawn to Al", "bonds_to_break": ["Cl65–Cl66"], "pairs_that_the_search_drew_together": ["Al49–Cl65"]}, "outcome": "No barrier was found along this path. DFT followed it downhill to the reacted state. It starts 0.30 eV below the reactants apart, with the gas's nearest atom 3.6 Å from one of the surface's.", "values": [{"quantity": "barrier from the path's start to its end", "definition": "No saddle was found, in r²SCAN+rVV10. The other methods didn't test that.", "eV": {"r²SCAN+rVV10": 0.0}}, {"quantity": "reaction energy", "definition": "The energy of the path's end less that of the reactants apart. It's negative where the step releases energy. The product is the minimum in which this path ends, and may not be the lowest.", "eV": {"r²SCAN+rVV10": -4.59, "rev-vdW-DF2": -4.4, "RPBE": -3.86}, "agreement": "The slab's 2 methods with dispersion agree on the sign, and span 0.19 eV, or 4% of r²SCAN+rVV10's value. RPBE, without dispersion, has the same sign as r²SCAN+rVV10.", "zero_point_term_to_add_eV": {"r²SCAN+rVV10": 0.02}}], "notes": ["A separate search over sites and conformers found no product of this equation alone that lies more than 0.05 eV below this path's."], "states": {"about": "All of these are r²SCAN+rVV10's, unless a key names another method. An atom's number is its place in the cell, and a bonded neighbour is any atom within about 1.3 times the sum of the covalent radii, which at a saddle can be a mere contact. Energies count from the surface before the step, with any arriving gas far away. Bader's charges are left out where their basins were doubtful, and on a slab with covalent bonds between like atoms, where their signs can mislead. Löwdin's are on another scale, and are too positive by the electrons that their orbitals miss, as their mean shows. Where a molecule has no bound empty level, its LUMO is a state of its box. The dipole is the whole cell's, and is positive where its positive end is on top.", "in_order": [{"state": "the surface before the step", "is": "a minimum", "bonded_neighbours_Å": {"Al49": "9 Al at 2.82 to 2.83"}, "loewdin_charges_e": {"Al49": 0.05, "mean of all atoms": 0.05}, "work_function_eV": 4.14, "dipole_e_Å": 0.0}, {"state": "the arriving gas", "is": "a molecule of Cl₂", "lengths_Å": {"Cl65–Cl66": 1.99}, "bonded_neighbours_Å": {"Cl65": "Cl66 1.99", "Cl66": "Cl65 1.99"}, "bader_charges_e": {"Cl65": 0.0, "Cl66": 0.0}, "loewdin_charges_e": {"Cl65": 0.05, "Cl66": 0.05, "mean of all atoms": 0.05}, "homo_lumo_gap_eV": {"r²SCAN+rVV10": 3.47}}, {"state": "the path's start", "is": "no minimum, but the point from which DFT's free relaxation began, as the potential's search placed it", "energy_eV": -0.3, "lengths_Å": {"Cl65–Cl66": 2.07, "Al49–Cl65": 3.63}}, {"state": "the path's end", "is": "a minimum", "energy_eV": -4.59, "lengths_Å": {"Cl65–Cl66": 4.85, "Al49–Cl65": 3.75}, "bonded_neighbours_Å": {"Al49": "9 Al at 2.78 to 2.86", "Cl65": "Al61 2.18", "Cl66": "Al52 2.18"}, "loewdin_charges_e": {"Al49": 0.07, "Cl65": -0.31, "Cl66": -0.31, "mean of all atoms": 0.05}, "work_function_eV": 5.01, "dipole_e_Å": -0.56, "other_bonds_since_the_reactants": "Al52–Cl66 and Al61–Cl65 formed"}]}, "structures": {"about": "Positions in Å of the reacting groups and the atoms that hold them, with the vacuum along +z. The minima and saddles are r²SCAN+rVV10's. The slab is periodic in its plane, so two bonded atoms may be printed a cell apart.", "the path's start": "Al49 0.00 6.51 12.99; Al52 1.41 4.07 12.92; Al61 -2.82 6.51 12.92; Cl65 -0.56 6.08 16.56; Cl66 -1.33 5.12 18.23", "the path's end": "Al49 0.02 6.52 12.83; Al52 1.41 4.07 13.23; Al61 -2.82 6.51 13.20; Cl65 -2.72 6.48 15.39; Cl66 1.47 4.05 15.42"}, "run_times": ["search for the step's paths with the learned potential PET-MAD and D3(BJ) (66 atoms): 514 s on 16 vCPUs (AMD EPYC).", "starts for a second search with the learned potential PET-MAD and D3(BJ) (66 atoms): 355 s on 8 vCPUs (AMD EPYC).", "searches for saddles and their ends with a learned potential, and not DFT (66 atoms): 14 s on one shared H100.", "r²SCAN+rVV10 relaxation, with the learned potential PET-MAD choosing the steps, 5 runs (64 to 66 atoms): 66 to 226 s each on 16 vCPUs (AMD EPYC 9755, Intel Xeon 6975P-C, Intel Xeon Platinum 8488C).", "r²SCAN+rVV10 single point, with a search for lower electronic states, 7 runs (64 to 66 atoms): 106 to 331 s each on 16 vCPUs (AMD EPYC, AMD EPYC 9755, Intel Xeon).", "r²SCAN+rVV10 relaxation of a molecule in the DFT code, with the learned potential PET-MAD choosing the steps (2 atoms): 10 s on 8 vCPUs (AMD EPYC).", "r²SCAN+rVV10 single point of a molecule in the DFT code, with a search for lower electronic states (2 atoms): 13 s on 8 vCPUs (AMD EPYC).", "r²SCAN+rVV10 search for saddles and their ends in the DFT code, with the learned potential PET-MAD choosing the steps (66 atoms): 578 s on 16 vCPUs (AMD EPYC).", "rev-vdW-DF2 single point of a molecule in the DFT code, with a search for lower electronic states (2 atoms): 9 s on 8 vCPUs (AMD EPYC).", "RPBE single point of a molecule in the DFT code, with a search for lower electronic states (2 atoms): 5 s on 8 vCPUs (AMD EPYC).", "rev-vdW-DF2 single point, with a search for lower electronic states, 2 runs (64 to 66 atoms): 100 to 165 s each on 16 vCPUs (Intel Xeon, Intel Xeon 6975P-C).", "RPBE single point, with a search for lower electronic states, 2 runs (64 to 66 atoms): 128 to 170 s each on 16 vCPUs (Intel Xeon).", "r²SCAN+rVV10 force constants by finite differences in the DFT code, 2 runs (64 to 66 atoms): 88 to 266 s each on 16 vCPUs (Intel Xeon).", "r²SCAN+rVV10 force constants by finite differences in the DFT code (2 atoms): 23 s on 8 vCPUs (AMD EPYC)."]}